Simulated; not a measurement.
{"formula": "Pd2Pt9Zn", "space_group": "P4/mmm", "property": "Bader charges", "method": {"name": "r²SCAN, with Bader's analysis of the density", "program": "our DFT code", "known_error": "In our tests on over 100 crystals, our DFT code's and VASP's mean charges of an element differed by 0.01 e in the median, and by about 0.3 e at most, in perchlorates, where our DFT code's match a calculation with all the electrons."}, "notes": ["Sites are numbered by element in the order of the structure's list, and are given only where an element's atoms differ by 0.05 e or more.", "A Bader charge is not an oxidation state: in a salt it's usually smaller, and in an alloy it also counts how the atoms share the space.", "Our own script averages the atoms' charges, and gives any maximum of the density on a bond between two like atoms of a non-metal or metalloid to those atoms.", "Electrons between the atoms, as in an electride, count as an atom's unless the density has a maximum there.", "The values leave out spin–orbit coupling."], "values": {"mean_charges_e": {"Pd": 0.18, "Pt": -0.13, "Zn": 0.82}, "charges_of_unlike_sites_e": {"Pt1": -0.22, "Pt2": -0.07, "Pt3": -0.09, "Pt4": -0.16}, "mean_basin_volumes_Å3": {"Pd": 13.5, "Pt": 16.0, "Zn": 9.6}}, "structure": {"cell": {"a": 3.902, "c": 11.837}, "sites": [["Pd", "2g", 0, 0, 0.3326], ["Pt", "1c", 0.5, 0.5, 0], ["Pt", "2e", 0, 0.5, 0.5], ["Pt", "2h", 0.5, 0.5, 0.3302], ["Pt", "4i", 0, 0.5, 0.1625], ["Zn", "1a", 0, 0, 0]], "relaxed_in": "r²SCAN", "starting_structure": "a calculated one from the Alexandria database"}, "ground_state": {"method": "r²SCAN", "program": "our DFT code", "energy_above_hull_meV_per_atom": 0, "magnetic_order": "none"}, "run_times": {"this_property": ["Our DFT code, r²SCAN single point with Bader charges (12 atoms, 486 k-points): 34 s on 4 vCPUs (AMD EPYC)."]}}